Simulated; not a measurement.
{"formula": "BaCaPdO3", "space_group": "C2/m", "property": "elastic stiffness", "method": {"name": "r²SCAN, from the stresses under strains of about 1% with the atoms relaxed, at 0 K", "program": "dft", "known_error": "In our tests of r²SCAN on semiconductors and insulators without moments, the bulk modulus was typically 6% from the measured one (167 crystals), and the shear modulus 4%, mostly too high (57)."}, "notes": ["The constants are the independent ones, in Voigt's notation, with x along a and y in the plane of a and b.", "The first three moduli are a polycrystal's, as Hill's means of Reuss's and Voigt's bounds, and they give the sound speeds and the Debye temperature. The hydrostatic bulk modulus is a single crystal's, in the limit of zero pressure. The minimum conductivity is Cahill's estimate of what vibrations alone would carry in the same solid fully disordered, at high temperature, and isn't the crystal's.", "An elastically stable crystal can still have unstable vibrations."], "caution": "The crystal's structure or ground state is in some doubt; see the notes after the results.", "values": {"bulk_modulus_GPa": 107, "shear_modulus_GPa": 51.4, "young_modulus_GPa": 133, "poisson_ratio": 0.29, "elastically_stable": true, "elastic_constants_GPa": {"C11": 219, "C12": 68.3, "C13": 62.6, "C22": 257, "C23": 59.3, "C33": 140, "C44": 32.4, "C55": 46.5, "C66": 58.9, "C15": 24.6, "C25": 2.1, "C35": 0.7, "C46": 12.5}, "density_g_per_cm3": 6.03, "hydrostatic_bulk_modulus_GPa": 102, "bulk_modulus_bounds_GPa": [102, 111], "shear_modulus_bounds_GPa": [46.8, 56.0], "universal_anisotropy_index": 1.1, "bulk_over_shear_modulus": 2.07, "young_moduli_along_x_y_z_GPa": [171, 223, 115], "linear_compressibilities_along_x_y_z_per_TPa": [2.66, 2.02, 5.09], "longitudinal_sound_speed_km_per_s": 5.39, "transverse_sound_speed_km_per_s": 2.92, "mean_sound_speed_km_per_s": 3.26, "debye_temperature_K": 391, "minimum_lattice_thermal_conductivity_W_per_m_K": 1.0}, "structure": {"cell": {"a": 13.2, "b": 3.978, "c": 7.231, "beta": 105.56}, "sites": [["Ba", "4i", 0.1445, 0, 0.0769], ["Ca", "4i", 0.1488, 0, 0.5691], ["Pd", "4i", 0.4978, 0, 0.7292], ["O", "4i", 0, 0, 0.2966], ["O", "4i", 0.3356, 0, 0.6475], ["O", "4i", 0.3425, 0, 0.1942]], "relaxed_in": "r²SCAN", "starting_structure": "a calculated one from the Alexandria database"}, "ground_state": {"method": "r²SCAN", "program": "dft", "energy_above_hull_meV_per_atom": 50, "magnetic_order": "none"}, "notes_on_the_results": {"notes": ["The remaining notes are on the crystal's structure and ground state.", "In our tests on compounds of Rh, Ir, Pd, Pt or Au with oxygen or a halogen, so narrow a gap in r²SCAN was typically 45 to 65% narrower than HSE06's, which may itself be too wide."]}, "run_times": {"this_property": ["r²SCAN relaxation in a fixed cell for the elastic constants, 9 runs (12 atoms, 288 k-points): from 16 s (2 steps) to 35 s (5 steps) on 16 vCPUs (AMD EPYC), summing to 3.8 min."]}}